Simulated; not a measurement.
{"formula": "Ba3Si2B6O16", "space_group": "P-1", "property": "point defect", "of": {"defect": "Al on Si's site"}, "method": {"name": "r²SCAN supercell at one k-point, searched from several starting structures in PBEsol, relaxed in VASP, given its energies by single points in our DFT code, corrected for its size, and set against HSE06's band edges", "program": "VASP 6.6.1 for the supercells' structures, with our DFT code for their energies, our DFT code for the band edges and the permittivity, and pydefect 0.10.1 for the correction", "known_error": "Twenty-four acceptors' levels were 0.26 eV from measured ones on average, and mostly too deep, and localised holes were up to 0.8 eV too deep; formation energies were 0.5 eV off for Schottky and Frenkel pairs, nearly all in halides, and a like calculation of neutral oxygen vacancies was 0.8 eV off. All those tests but the oxygen vacancies' had VASP's energies for the supercells, and not our DFT code's. The cells weren't relaxed again in our DFT code, which would usually change the energies only slightly. A capture's relaxation and emission peak are more sensitive to that."}, "notes": ["Charges from +1 to −1 were calculated, in a supercell of 108 atoms whose images lie 10.6 Å apart. There, at one mean-value k-point, away from Γ, VASP relaxed ten defect structures with PBEsol, and then, with r²SCAN, the best at each charge that the defect held. A relaxation stops, often at its first step in the second functional, once it is predicted to gain under 4 meV more in the first or 8 meV in the second, and that gain is counted. One that runs out of steps may have up to 50 meV left. The size correction (after Kumagai and Oba) uses a static permittivity of 7.6 to 8.7 by axis.", "The remaining notes are on the crystal's structure and ground state.", "The gap in r²SCAN is typically 20 to 30% too narrow, by our tests."], "caution": "Some of these results are doubtful; see the notes after them.", "structure": {"cell": {"a": 5.032, "b": 7.572, "c": 8.547, "alpha": 77.17, "beta": 77.73, "gamma": 87.36}, "sites": [["Ba", "1a", 0, 0, 0], ["Ba", "2i", 0.1211, 0.5798, 0.7341], ["Si", "2i", 0.2589, 0.1738, 0.5595], ["B", "2i", 0.3167, 0.7597, 0.296], ["B", "2i", 0.469, 0.3047, 0.9755], ["B", "2i", 0.4787, 0.0916, 0.253], ["O", "2i", 0.0287, 0.7267, 0.3888], ["O", "2i", 0.2003, 0.3242, 0.9943], ["O", "2i", 0.2786, 0.972, 0.6724], ["O", "2i", 0.2847, 0.1783, 0.3665], ["O", "2i", 0.3551, 0.6391, 0.1784], ["O", "2i", 0.3655, 0.9451, 0.2048], ["O", "2i", 0.4041, 0.7715, 0.8954], ["O", "2i", 0.4987, 0.7057, 0.4147]], "relaxed_in": "r²SCAN", "starting_structure": "a measured one from the Crystallography Open Database"}, "values": {"host_band_gap_eV": 7.37, "stable_charges": [0, -1], "further_charges_may_be_stable": true, "transition_levels": [{"charges": "0/-1", "above_valence_band_eV": 1.58, "below_conduction_band_eV": 5.79, "kind": "hole localised at the defect"}], "formation_energy_with_fermi_level_at_valence_band_top_eV": {"0": 1.19, "-1": 2.77}, "formation_energy_with_fermi_level_in_mid_gap_eV": -0.92, "growth_for_these_energies": {"favours_the_defect": "most", "chemical_potentials_from_elements_at_0_K_eV": {"Al": -6.7, "Si": -7.38}, "in_equilibrium_with": ["O₂ gas at 1000 K and 1 bar", "solid BaB₂O₄ from our own calculations", "solid Ba₆Al₄(B₆O₁₃)(B₆O₁₄)(BO₃)₂", "solid BaAl₂Si₂O₈ from the Materials Project"]}, "unpaired_electrons": {"0": 1, "-1": 0}, "capture_of_a_carrier": {"charge_before": 0, "captures": "electron", "zero_phonon_line_eV": 5.79, "relaxation_energy_eV": 1.41, "mean_phonon_energy_meV": 93, "huang_rhys_factor": 15.1, "classical_barrier_to_nonradiative_capture_eV": 3.4, "emission_peak_if_radiative_eV": 4.38, "emission_width_at_300_K_eV": 0.88}}, "ground_state": {"method": "r²SCAN", "program": "our DFT code", "energy_above_hull_meV_per_atom": 0, "magnetic_order": "none"}, "notes_on_the_results": {"notes": ["Aligned by the mean electrostatic potential, HSE06's valence-band top lies 0.88 eV below r²SCAN's, and its conduction-band bottom 0.29 eV above r²SCAN's, whose gap is 6.21 eV with the supercell's settings. Unless it is said below, a deep level stays put while those edges move, so its depth changes by that edge's shift.", "The formation energies and levels are from single points in our DFT code with r²SCAN, at the same k-point, on the structures that VASP relaxed: the perfect cell's and the defect's at charges of +1, 0 and −1, and also as the trapped hole distorts it. The elements' energies are our DFT code's too, as the chemical potentials are. The structures, the spins, the orbitals that decide which states count and the relaxation that follows a capture are VASP's. So are r²SCAN's own gap and band edges above, and the energy by which the perfect crystal traps a carrier, which therefore compares only roughly with the energies here.", "At the level (0/−1) the hole is localised on a pair of O that were 2.39 Å apart. Its energy is taken from the orbital that it empties, in the distorted cell with that orbital filled, since r²SCAN would spread it out, and moves with the valence-band top from r²SCAN to HSE06. It isn't known whether the defect can turn positive, since no starting structure put a second hole into the first one's distortion.", "At a charge of −1, it has 4 O at 1.72 to 1.76 Å, where Si had 4 O at 1.63 Å. At a charge of 0 the defect has the localised hole. It is shared by two O, which close from 2.39 to 2.18 Å and hold 44% of its orbital each.", "At a charge of 0 the defect can capture an electron from the conduction-band bottom, which frees 5.79 eV. The atoms then move, by 3.2 amu^½ Å in mass-weighted distance, and give 1.41 eV to phonons, so the emission peaks at 4.38 eV. Of that relaxation, 0.37 eV is the correction for the cell's size, mostly for the ions' polarisation beyond it. The motion and its forces are only those within the cell. By the forces that set off that motion, the phonons' mean energy is 93 meV, and so the Huang–Rhys factor is 15. That makes the band 0.85 eV wide at half its height in the cold, and 0.88 eV at 300 K. The two states' parabolas cross 3.4 eV up, which is the classical barrier to capture without light. Any error in HSE06's gap passes into these energies. Stiff modes rule the phonons' mean energy, so the Huang–Rhys factor is a lower bound. The electron is taken from its band's edge, though by this method it first traps itself in this crystal, by perhaps 1.58 eV, which would lower the zero-phonon line by as much. In our tests in GaN, this method's emission peaks were 0.15 to 0.9 eV too low.", "By this method a hole also traps itself in the perfect crystal, by 1.07 eV, so no more than the rest of its depth binds it to the defect.", "With the Fermi level at the valence-band top, the formation energy is 2.22 eV at a charge of +1. By these runs that charge is never stable, and in a larger cell the defect may not keep it.", "O₂ is taken as no richer than at 1000 K and 1 bar, and all else is at 0 K. With the Fermi level less than 4.61 eV below the conduction-band bottom its energy is below zero, so it would form until it had pushed the Fermi level back.", "Only the nearest neighbours are listed, so longer bonds may be left out. HSE06 often makes so wide a gap too narrow, by a few tenths of an eV or, in the widest, by over 2 eV, so levels may lie further from one edge or both than is given, and one just inside the true gap may be missed. The edges' error also passes into the formation energies of charged states, and of those with a shallow or localised carrier."]}, "run_times": {"this_property": ["Our DFT code, r²SCAN single point (27 atoms, 36 k-points): 5 s on 16 vCPUs (AMD EPYC).", "Our DFT code, r²SCAN single point, 5 runs (108 atoms, 1 k-point): from 32 s (charged cell) to 94 s (spin-polarised) on 4 vCPUs (Intel Xeon), summing to 3.9 min.", "Our DFT code, HSE06 single point with band energies (27 atoms, 24 k-points, bands at 3 k-points): 3.8 min on 16 vCPUs (Intel Xeon).", "Our DFT code, r²SCAN single point with band energies (27 atoms, 72 k-points, bands at 4 k-points): 12 s on 16 vCPUs (Intel Xeon).", "Our DFT code, r²SCAN DFPT Γ-point phonons, permittivity and Born charges with their ground state (27 atoms, 36 k-points, further k-points of its own for the field's response): 5 s on one H100 GPU.", "pydefect, finite-size charge corrections, 18 runs: 2 to 5 s each on 4 vCPUs, summing to 50 s.", "Our DFT code, r²SCAN single point with band energies (27 atoms, 72 k-points, bands at 14 k-points): 41 s on 4 vCPUs (Intel Xeon).", "Its runs, timed or not, include those on the perfect crystal, and any on an element, but not those behind its hull of competing phases."]}}